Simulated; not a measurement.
{"formula": "SrSnS3", "space_group": "Pnma", "property": "point defect", "of": {"defect": "Sn on S's site", "site": ["S", "4c", 0.4737, 0.25, 0.1043]}, "method": {"name": "HSE06 supercell at one k-point, with the atoms held where r²SCAN left them after a search in PBEsol, and corrected for its size", "program": "VASP 6.6.1, with our DFT code for the band gap and the permittivities, and pydefect 0.10.1 for the correction"}, "notes": ["VASP then ran HSE06 on seven of the defect's structures and on the perfect cell, with the atoms held. Those are the states that were stable in r²SCAN or might become so, and the hybrid hasn't tested any other charge. The valence-band top is the perfect cell's highest level, moved by r²SCAN's step from its k-point to the true top, and the gap of 1.6 eV is HSE06's by our DFT code. These values leave out spin–orbit coupling, which hardly changes the ground state's gap.", "The remaining notes are on the crystal's structure and ground state.", "The gap in r²SCAN is typically 20 to 30% too narrow, by our tests."], "caution": "Some of these results are doubtful; see the notes after them.", "structure": {"cell": {"a": 8.336, "b": 3.888, "c": 14.179}, "sites": [["Sr", "4c", 0.0754, 0.25, 0.1769], ["Sn", "4c", 0.3278, 0.25, 0.9422], ["S", "4c", 0.2039, 0.25, 0.785], ["S", "4c", 0.3472, 0.25, 0.5047], ["S", "4c", 0.4737, 0.25, 0.1043]], "relaxed_in": "r²SCAN", "starting_structure": "a calculated one from the Materials Project"}, "values": {"host_band_gap_eV": 1.61, "stable_charges": null, "transition_levels": [{"charges": "+4/+2", "above_valence_band_eV": 0.74, "below_conduction_band_eV": 0.87}, {"charges": "+2/+1", "above_valence_band_eV": 0.9, "below_conduction_band_eV": 0.71}, {"charges": "+1/-1", "above_valence_band_eV": null, "below_conduction_band_eV": null}, {"charges": "-1/-2", "above_valence_band_eV": 1.51, "below_conduction_band_eV": 0.1}]}, "ground_state": {"method": "r²SCAN", "program": "our DFT code", "energy_above_hull_meV_per_atom": 4, "magnetic_order": "none"}, "notes_on_the_results": {"notes": ["Charges from +4 to −2 were calculated, in a supercell of 80 atoms whose images lie 11.4 Å apart. There, at one mean-value k-point, away from Γ, VASP relaxed 26 defect structures with PBEsol, and then, with r²SCAN, the best at each charge that the defect held. A relaxation stops, often at its first step in the second functional, once it is predicted to gain under 4 meV more in the first or 8 meV in the second, and that gain is counted. One that runs out of steps may have up to 50 meV left. The size correction (after Kumagai and Oba) uses a static permittivity of 14 to 20 by axis. Of three sites it is on the one that is lowest at a charge of −2, by 0.27 and 1.05 eV in PBEsol. Its other charges were started only there, and on another site its levels may differ.", "At a charge of 0 it was run only without spin, between two states that have spin. So a lower state there may have been missed, and the level that skips it isn't settled.", "As the Fermi level rises through the gap, the defect's charge seems to go from +4 to +2, then +1, then −1, then −2. (+4/+2) lies 0.74 eV above the valence-band top and 0.87 eV below the conduction-band bottom. It takes more than one electron at once, but there the charge +3 lies 0.10 eV higher, so near that a negative U isn't shown. (+2/+1) lies 0.90 eV above the valence-band top and 0.71 eV below the conduction-band bottom. (+1/−1) isn't settled, and came out 1.33 eV above the valence-band top and 0.28 eV below the conduction-band bottom. It takes more than one electron at once, but there the charge 0 lies 0.09 eV higher, so near that a negative U isn't shown. (−1/−2) lies 1.51 eV above the valence-band top and 0.10 eV below the conduction-band bottom.", "Counting from the valence-band top, the study from r²SCAN's energies, in the same gap, has (+4/+2) at 0.69 eV; (+2/+1) at 0.91 eV; (+1/−1) at 1.31 eV; (−1/−2) at 1.56 eV.", "At a charge of −2, it has 3 Sn at 2.71 to 3.01 Å, 2 S at 2.90 to 2.94 Å and 2 Sr at 3.21 to 3.68 Å, where S had 3 Sn at 2.60 to 2.64 Å and 2 Sr at 3.22 to 3.48 Å, and lies 0.7 Å off the site, and one Sn atom has moved 0.8 Å off its site. At a charge of −1, with one unpaired electron and 47% of the atoms' spin on two Sn and one S, it has 3 Sn at 2.70 to 3.11 Å, 2 S at 2.76 to 2.98 Å and 2 Sr at 3.27 to 3.71 Å, where S had 3 Sn at 2.60 to 2.64 Å and 2 Sr at 3.22 to 3.48 Å, and lies 0.6 Å off the site, and one Sn atom has moved 0.8 Å off its site. At a charge of +1, with one unpaired electron and 59% of the atoms' spin on two Sn and one S, it has 2 S at 2.53 to 2.84 Å, 2 Sn at 2.77 to 2.83 Å and 1 Sr at 3.32 Å, where S had 3 Sn at 2.60 to 2.64 Å and 2 Sr at 3.22 to 3.48 Å (of which 1 Sr is now 3.59 Å away and 1 Sn is now 3.83 Å away), and lies 0.9 Å off the site. At a charge of +2, it has 2 S at 2.57 Å, 1 Sn at 2.81 Å and 2 Sr at 3.34 to 3.39 Å, where S had 3 Sn at 2.60 to 2.64 Å and 2 Sr at 3.22 to 3.48 Å (of which 2 Sn are now 3.23 to 3.73 Å away), and lies 0.9 Å off the site. At a charge of +4, it has 3 S at 2.51 to 2.77 Å and 2 Sr at 3.22 to 3.36 Å, where S had 3 Sn at 2.60 to 2.64 Å and 2 Sr at 3.22 to 3.48 Å (of which 3 Sn are now 3.37 to 3.85 Å away), and lies 1.1 Å off the site, and one S atom has moved 0.9 Å towards the defect's site.", "That near the conduction-band bottom, and at so high a charge, (−1/−2) may not lie in the gap at all, given the error of the correction for the cell's size. Not every starting structure settled in the search for a distortion that traps an electron at a charge of +2, so a lower state at a charge of +1 may have been missed.", "No charge more positive than +4 was calculated, though it may reach one, so a level may be missing. Only the nearest neighbours are listed, so longer bonds may be left out."], "on_the_method": {"known_error": "This sort of defect wasn't checked systematically, but donors' levels deeper than 0.1 eV were 0.3 eV from measured ones on average, and anion vacancies' 0.5 eV."}}, "run_times": {"this_property": ["Our DFT code, r²SCAN single point (20 atoms, 24 k-points): 17 s on 4 vCPUs (AMD EPYC).", "Our DFT code, HSE06 single point with band energies (20 atoms, 32 k-points, bands at 4 k-points): 2.6 min on 32 vCPUs (AMD EPYC).", "Our DFT code, r²SCAN single point with band energies (20 atoms, 42 k-points, bands at 4 k-points): 23 s on 4 vCPUs (AMD EPYC).", "Our DFT code, r²SCAN DFPT Γ-point phonons, permittivity and Born charges with their ground state (20 atoms, 60 k-points, further k-points of its own for the field's response): 1.7 min on 16 vCPUs (AMD EPYC).", "pydefect, finite-size charge corrections, 38 runs: 2 to 4 s each on 4 vCPUs, summing to 1.7 min.", "Its runs, timed or not, include those on the perfect crystal, and the semilocal search for the defect's structures."]}}